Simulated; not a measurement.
{"formula": "BaYNiS3", "space_group": "Cmcm", "property": "Bader charges", "method": {"name": "r²SCAN, with Bader's analysis of the density", "program": "our DFT code", "known_error": "In our tests on over 100 crystals, our DFT code's and VASP's mean charges of an element differed by 0.01 e in the median, and by about 0.3 e at most, in perchlorates, where our DFT code's match a calculation with all the electrons."}, "notes": ["A Bader charge is not an oxidation state: in a salt it's usually smaller, and in an alloy it also counts how the atoms share the space.", "Our own script averages the atoms' charges, and gives any maximum of the density on a bond between two like atoms of a non-metal or metalloid to those atoms.", "Electrons between the atoms, as in an electride, count as an atom's unless the density has a maximum there.", "The remaining notes are on the crystal's structure and ground state.", "Without a U, r²SCAN can turn an insulating sulfide or selenide with moments into a metal, as r²SCAN did GaV₄S₈ in our tests, though most such metals had no gap in HSE06 either.", "r²SCAN can give a metal moments that are too large, or that the real one lacks, and can choose the wrong order."], "caution": "The crystal's structure or ground state is in some doubt; see the notes after the results.", "structure": {"cell": {"a": 3.99, "b": 13.489, "c": 10.219}, "sites": [["Ba", "4c", 0, 0.2569, 0.25], ["Y", "4a", 0, 0, 0], ["Ni", "4c", 0, 0.5287, 0.25], ["S", "4c", 0, 0.9365, 0.25], ["S", "8f", 0, 0.3694, 0.5679]], "relaxed_in": "r²SCAN", "starting_structure": "a calculated one from the Alexandria database"}, "values": {"mean_charges_e": {"Ba": 1.48, "Y": 1.98, "Ni": 0.43, "S": -1.3}, "mean_basin_volumes_Å3": {"Ba": 25.9, "Y": 14.1, "Ni": 13.3, "S": 28.1}}, "ground_state": {"method": "r²SCAN", "program": "our DFT code", "energy_above_hull_meV_per_atom": 36, "magnetic_order": "antiferromagnetic", "kind_of_order_is_decided_in_this_method": false}, "notes_on_the_results": {"notes": ["The remaining notes are on the crystal's structure and ground state.", "The magnetic order is undecided, since the lowest states are too close to rank with confidence.", "In its magnetic order, a distortion strains the crystal by up to 0.7% and shifts atoms by up to 0.05 Å, which is averaged out in the structure that is given."]}, "run_times": {"this_property": ["Our DFT code, r²SCAN single point with Bader charges (24 atoms, 160 k-points, spin-polarised): 2.5 min on 16 vCPUs (AMD EPYC)."]}}